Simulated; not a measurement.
{"formula": "LaY3Mg6", "space_group": "P2_1/m", "property": "orbital make-up of the electronic states", "method": {"name": "r²SCAN, with Löwdin's projections of the states", "program": "our DFT code", "known_error": "In our tests on 61 crystals, our DFT code and VASP agreed within 0.05 eV on a centre and 1 point on a share nine times in ten, but another choice of orbitals often changes a share by 10 to 60% of itself, and typically moves a centre by 0.1 eV, or by 0.3 for an early metal's d and 0.7 for a metal's p."}, "notes": ["Our DFT code projects the states on free atoms' orbitals, made orthogonal by Löwdin's method, and our own script averages over energy, so counts and shares are approximate.", "A shell's centre is the mean energy of the middle 80% of its filled states, over all its element's atoms, and its marks are the means around their 10% and 90% points. Its count includes its share of the bonds, so a formally empty shell has one too.", "Energies are from the Fermi level, and states are counted down to −12 eV, or −17 for La 5d and Y 4d. A shell may have gaps between its marks, so its centre is a mean and needn't be a level. Weight in a distant band can pull a mark far out, and the centre too.", "Densities of states are of both spins, and are converged to about 5%, except beside narrow peaks and in dips. Those at the Fermi level are averaged over about 0.1 eV, so beside a steep edge they take in its tail.", "The rest of the states lies in shells that aren't named, such as most elements' outer s, or in no orbital, as between the atoms. Most metals' empty p shells aren't projected on, so their neighbours' counts and shares take in part of that weight.", "The d shells of La and Y are wide enough to take in part of the neighbours' states, so their weight in the filled states and at the Fermi level can be too high.", "The f shell of La is empty in the free atom, so its count is mixed in from other states, and its weight in the filled states and at the Fermi level depends much on the projection."], "caution": "The crystal's structure or ground state is in some doubt; see the notes after the results.", "values": {"filled_shells": {"La 5d": {"electrons_per_atom": 3.1, "centre_eV": -1.19, "lower_mark_eV": -2.9, "upper_mark_eV": -0.2}, "La 4f": {"electrons_per_atom": 0.1, "centre_eV": -0.64, "lower_mark_eV": -1.8, "upper_mark_eV": -0.1}, "Y 4d": {"electrons_per_atom": 2.6, "centre_eV": -1.11, "lower_mark_eV": -2.8, "upper_mark_eV": -0.2}}, "states_at_the_fermi_level_per_eV_per_atom": 0.79, "mean_states_per_eV_per_atom_in_ranges_from_the_fermi_level": {"−1.5 to 0 eV": 0.75, "−0.3 to 0 eV": 0.87, "0 to 0.3 eV": 0.77, "0 to 1.5 eV": 0.69}, "shares_at_the_fermi_level_percent": {"Y 4d": 50, "La 5d": 19, "La 4f": 2, "the rest": 30}, "states_at_the_fermi_level_per_eV_per_atom_of_its_element": {"La 5d": 1.47, "La 4f": 0.13, "Y 4d": 1.31}}, "structure": {"cell": {"a": 9.353, "b": 5.343, "c": 11.412, "beta": 106.08}, "sites": [["La", "2e", 0.0546, 0.25, 0.3957], ["Y", "2e", 0.2461, 0.25, 0.0016], ["Y", "2e", 0.4564, 0.25, 0.6076], ["Y", "2e", 0.6491, 0.25, 0.2035], ["Mg", "2e", 0.149, 0.25, 0.7097], ["Mg", "2e", 0.348, 0.25, 0.2964], ["Mg", "2e", 0.5528, 0.25, 0.9032], ["Mg", "2e", 0.7436, 0.25, 0.5068], ["Mg", "2e", 0.8502, 0.25, 0.8057], ["Mg", "2e", 0.948, 0.25, 0.0956]], "relaxed_in": "r²SCAN", "starting_structure": "a calculated one from the Alexandria database"}, "ground_state": {"method": "r²SCAN", "program": "our DFT code", "energy_above_hull_meV_per_atom": 41, "magnetic_order": "ferromagnetic", "kind_of_order_is_decided_in_this_method": false}, "notes_on_the_results": {"notes": ["Within 1.5 eV of the Fermi level the density of states, per eV and atom and averaged over about 0.1 eV, is highest (0.97) at the upper end of that range. Within 1.5 eV of the Fermi level it is lowest (0.44) at −1.40 eV.", "The remaining notes are on the crystal's structure and ground state.", "The magnetic order is undecided, since the lowest states are too close to rank with confidence. DFT often gives a metal weak moments that the real one lacks, so this one's may not be real."]}, "run_times": {"this_property": ["Our DFT code, r²SCAN single point with density of states (20 atoms, 112 k-points, 576-point k-mesh for the density of states, spin-polarised): 3.4 min on 16 vCPUs (AMD EPYC)."]}}